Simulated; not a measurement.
{"series": "Binding of Cl⁻, to give M(IV) with 1 × chloride, at a net charge of +3", "what_changes": "the element M", "about": "These values are gathered from the members' own records, and the series may have further members that aren't given here. A pair of members is compared in the methods that have both. The methods disagree on it if two put it in opposite orders, each by more than any stated margin, and it's otherwise too close to tell if one is within that margin. Signs are counted likewise. A percentage is null where the mean size is within the margin. Agreement between methods doesn't show that they're right.", "quantities": [{"quantity": "log₁₀ K of binding, with 12 outer waters", "methods_and_checks": ["Single points in def2-TZVPD and SMD water, with any CCSD(T) in a local approximation (DLPNO) and near its basis limit, on B3LYP-D4's structures and vibrations of the lowest forms that a learned potential proposed, at 25 °C. Any CCSD(T) has ωB97M-V's outer waters. All methods share their arrangements, which scatter by about 6 kJ/mol a solute, so small differences between members may be chance. Against 553 binding constants that were measured, or follow from measured constants, ωB97M-V's values with 12 outer waters were 2.5 powers of ten off on average (50% of their mean size), with a mean error of +1.8. The other methods' average misses were: PBE0-D3(BJ) 3.3, r²SCAN-D4 2.9, CCSD(T) 2.5 (on 131). Between like-charged cases that differ only in the ion or the ligand, the 2741 changes were off by 67% of their measured mean size, and 92% of the 1754 of a power of ten or more had the right sign. Within one oxidation state, the 2708 changes were off by 67% of their measured mean size, and 92% of the 1736 of a power of ten or more had the right sign. The check of ωB97M-V, whose marks were 2 powers of ten, 50% and 85%, was missed.", {"for": ["Ti"], "about": "The local approximation can err more for a metal's oxo ions than for other species. On seven such reactions it was within 0.04 eV of canonical CCSD(T) for four, and off by 1.0, 2.2 and 2.3 powers of ten for the rest, the last being for HMnO₄'s pKa with no outer waters, which it puts at −2.0 against the canonical −4.3 (about 50% off)."}], "members": [{"member": "Ti", "note": "[Ti(H₂O)₇]⁴⁺ + Cl⁻ ⇌ [TiCl(H₂O)₅]³⁺ + 2 H₂O.", "ωB97M-V": 5.9, "PBE0-D3(BJ)": 9.5, "r²SCAN-D4": 7.5, "CCSD(T)": 14.6}, {"member": "Zr", "note": "[Zr(H₂O)₈]⁴⁺ + Cl⁻ ⇌ [ZrCl(H₂O)₇]³⁺ + H₂O.", "ωB97M-V": 0.7, "PBE0-D3(BJ)": 0.7, "r²SCAN-D4": 0.4, "CCSD(T)": 3.9}, {"member": "Sn", "note": "[Sn(H₂O)₆]⁴⁺ + Cl⁻ ⇌ [SnCl(H₂O)₅]³⁺ + H₂O.", "ωB97M-V": 4.9, "PBE0-D3(BJ)": 4.7, "r²SCAN-D4": 4.5, "CCSD(T)": 7.0}, {"member": "Ce", "note": "[Ce(H₂O)₉]⁴⁺ + Cl⁻ ⇌ [CeCl(H₂O)₇]³⁺ + 2 H₂O.", "ωB97M-V": -1.1, "PBE0-D3(BJ)": 2.7, "r²SCAN-D4": 0.9}, {"member": "Hf", "note": "[Hf(H₂O)₈]⁴⁺ + Cl⁻ ⇌ [HfCl(H₂O)₇]³⁺ + H₂O.", "ωB97M-V": -6.3, "PBE0-D3(BJ)": -5.3, "r²SCAN-D4": -6.1, "CCSD(T)": -4.0}], "agreement": {"margin": 0.5, "all methods": {"on_each_member's_sign": {"agree": 3, "disagree": 1, "too_close_to_tell": 1}, "on_each_pair's_order": {"agree": 9, "disagree": 1}}, "PBE0-D3(BJ) against ωB97M-V": {"on_each_member's_sign": {"agree": 4, "disagree": 1}, "on_each_pair's_order": {"agree": 9, "disagree": 1}, "mean_difference": 1.64, "mean_absolute_difference_as_percent_of_the_mean_size": 45.5, "mean_absolute_difference_in_changes_between_members_as_percent_of_their_mean_size": 38.2}, "r²SCAN-D4 against ωB97M-V": {"on_each_member's_sign": {"agree": 3, "disagree": 1, "too_close_to_tell": 1}, "on_each_pair's_order": {"agree": 9, "disagree": 0, "too_close_to_tell": 1}, "mean_difference": 0.62, "mean_absolute_difference_as_percent_of_the_mean_size": 23.8, "mean_absolute_difference_in_changes_between_members_as_percent_of_their_mean_size": 22.0}, "CCSD(T) against ωB97M-V": {"on_each_member's_sign": {"agree": 4, "disagree": 0}, "on_each_pair's_order": {"agree": 6, "disagree": 0}, "mean_difference": 4.07, "mean_absolute_difference_as_percent_of_the_mean_size": 91.6, "mean_absolute_difference_in_changes_between_members_as_percent_of_their_mean_size": 50.7}}}, {"quantity": "log₁₀ K of binding, with no outer waters", "methods_and_checks": ["Single points in def2-TZVPD and SMD water, with any CCSD(T) in a local approximation (DLPNO) and near its basis limit, on B3LYP-D4's structures and vibrations of the lowest forms that a learned potential proposed, at 25 °C. Each species' form was chosen by ωB97M-V, allowing for outer waters, and so needn't be its lowest without them, or in another method. Against 553 binding constants that were measured, or follow from measured constants, ωB97M-V's values with no outer waters were 9.3 powers of ten off on average (185% of their mean size), with a mean error of +9.3. The other methods' average misses were: PBE0-D3(BJ) 10.0, r²SCAN-D4 10.1, LC-ωPBE-D3(BJ) 10.4, CCSD(T) 9.1 (on 188). Between like-charged cases that differ only in the ion or the ligand, the 2741 changes were off by 121% of their measured mean size, and 93% of the 1754 of a power of ten or more had the right sign. Within one oxidation state, the 2708 changes were off by 120% of their measured mean size, and 93% of the 1736 of a power of ten or more had the right sign. The check of ωB97M-V, whose marks were 2 powers of ten, 50% and 85%, was missed.", {"for": ["Ti"], "about": "The local approximation can err more for a metal's oxo ions than for other species. On seven such reactions it was within 0.04 eV of canonical CCSD(T) for four, and off by 1.0, 2.2 and 2.3 powers of ten for the rest, the last being for HMnO₄'s pKa with no outer waters, which it puts at −2.0 against the canonical −4.3 (about 50% off)."}], "members": [{"member": "Ti", "note": "[Ti(H₂O)₇]⁴⁺ + Cl⁻ ⇌ [TiCl(H₂O)₅]³⁺ + 2 H₂O.", "ωB97M-V": 16.1, "PBE0-D3(BJ)": 18.5, "r²SCAN-D4": 17.2, "LC-ωPBE-D3(BJ)": 17.4, "CCSD(T)": 24.8}, {"member": "Zr", "note": "[Zr(H₂O)₈]⁴⁺ + Cl⁻ ⇌ [ZrCl(H₂O)₇]³⁺ + H₂O.", "ωB97M-V": 7.5, "PBE0-D3(BJ)": 8.7, "r²SCAN-D4": 8.8, "LC-ωPBE-D3(BJ)": 7.9, "CCSD(T)": 10.7}, {"member": "Sn", "note": "[Sn(H₂O)₆]⁴⁺ + Cl⁻ ⇌ [SnCl(H₂O)₅]³⁺ + H₂O.", "ωB97M-V": 21.7, "PBE0-D3(BJ)": 22.8, "r²SCAN-D4": 22.5, "LC-ωPBE-D3(BJ)": 22.0, "CCSD(T)": 23.7}, {"member": "Ce", "note": "[Ce(H₂O)₉]⁴⁺ + Cl⁻ ⇌ [CeCl(H₂O)₇]³⁺ + 2 H₂O.", "ωB97M-V": 9.8, "PBE0-D3(BJ)": 12.7, "r²SCAN-D4": 11.7, "LC-ωPBE-D3(BJ)": 12.0}, {"member": "Hf", "note": "[Hf(H₂O)₈]⁴⁺ + Cl⁻ ⇌ [HfCl(H₂O)₇]³⁺ + H₂O.", "ωB97M-V": 7.9, "PBE0-D3(BJ)": 9.0, "r²SCAN-D4": 8.8, "LC-ωPBE-D3(BJ)": 8.6, "CCSD(T)": 10.2}], "agreement": {"margin": 0.5, "all methods": {"on_each_member's_sign": {"agree": 5, "disagree": 0}, "on_each_pair's_order": {"agree": 8, "disagree": 1, "too_close_to_tell": 1}}, "PBE0-D3(BJ) against ωB97M-V": {"on_each_member's_sign": {"agree": 5, "disagree": 0}, "on_each_pair's_order": {"agree": 9, "disagree": 0, "too_close_to_tell": 1}, "mean_difference": 1.74, "mean_absolute_difference_as_percent_of_the_mean_size": 13.8, "mean_absolute_difference_in_changes_between_members_as_percent_of_their_mean_size": 13.4}, "r²SCAN-D4 against ωB97M-V": {"on_each_member's_sign": {"agree": 5, "disagree": 0}, "on_each_pair's_order": {"agree": 9, "disagree": 0, "too_close_to_tell": 1}, "mean_difference": 1.2, "mean_absolute_difference_as_percent_of_the_mean_size": 9.5, "mean_absolute_difference_in_changes_between_members_as_percent_of_their_mean_size": 7.1}, "LC-ωPBE-D3(BJ) against ωB97M-V": {"on_each_member's_sign": {"agree": 5, "disagree": 0}, "on_each_pair's_order": {"agree": 9, "disagree": 0, "too_close_to_tell": 1}, "mean_difference": 0.98, "mean_absolute_difference_as_percent_of_the_mean_size": 7.8, "mean_absolute_difference_in_changes_between_members_as_percent_of_their_mean_size": 12.8}, "CCSD(T) against ωB97M-V": {"on_each_member's_sign": {"agree": 4, "disagree": 0}, "on_each_pair's_order": {"agree": 4, "disagree": 1, "too_close_to_tell": 1}, "mean_difference": 4.05, "mean_absolute_difference_as_percent_of_the_mean_size": 30.5, "mean_absolute_difference_in_changes_between_members_as_percent_of_their_mean_size": 41.3}}}, {"quantity": "the product's shortest bond from the centre to that ligand, in Å", "methods_and_checks": ["B3LYP-D4 in C-PCM water, with no outer waters. Each species' form was chosen by ωB97M-V, allowing for outer waters, and so needn't be its lowest without them, or in another method."], "members": [{"member": "Ti", "note": "In [TiCl(H₂O)₅]³⁺.", "B3LYP-D4": 2.193}, {"member": "Zr", "note": "In [ZrCl(H₂O)₇]³⁺.", "B3LYP-D4": 2.467}, {"member": "Sn", "note": "In [SnCl(H₂O)₅]³⁺.", "B3LYP-D4": 2.323}, {"member": "Ce", "note": "In [CeCl(H₂O)₇]³⁺.", "B3LYP-D4": 2.592}, {"member": "Hf", "note": "In [HfCl(H₂O)₇]³⁺.", "B3LYP-D4": 2.479}]}]}